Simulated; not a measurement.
{"formula": "In2AsP", "space_group": "I-42d", "property": "point defect", "of": {"defect": "Ho on In's site"}, "method": {"name": "HSE06 supercell at one k-point, with the atoms held where r²SCAN+rVV10 left them after a search in PBEsol, and corrected for its size, with the 4f electrons of Ho held in the core, as many as Ho³⁺ has", "program": "VASP 6.6.1, with our DFT code for the band gap and the permittivities, and pydefect 0.10.1 for the correction", "known_error": "This sort of defect wasn't checked systematically, but donors' levels deeper than 0.1 eV were 0.3 eV from measured ones on average, and anion vacancies' 0.5 eV; any level at which the 4f shell of Ho gains or loses an electron is missing, and so is any charge that needs one."}, "notes": ["Charges from +2 to −2 were calculated, in a supercell of 48 atoms whose images lie 11.2 Å apart. There, at one mean-value k-point, away from Γ, VASP relaxed 14 defect structures with PBEsol, and then, with r²SCAN+rVV10, the best at each charge that the defect held. A relaxation stops, often at its first step in the second functional, once it is predicted to gain under 4 meV more in the first or 8 meV in the second, and that gain is counted. One that runs out of steps may have up to 50 meV left. The size correction (after Kumagai and Oba) uses a static permittivity of 13.9.", "VASP then ran HSE06 on one of the defect's structures and on the perfect cell, with the atoms held. Those are the states that were stable in r²SCAN or might become so, and the hybrid hasn't tested any other charge. The valence-band top is the perfect cell's highest level, moved by r²SCAN's step from its k-point to the true top, and the gap of 0.9 eV is HSE06's by our DFT code.", "The 4f electrons of Ho are held in the core, so any band edge, level or trapping that they would bring is left out.", "An electron that might trap itself beside it wasn't sought. Only the nearest neighbours are listed, so longer bonds may be left out."], "caution": "The crystal's structure or ground state is in some doubt; see the notes after the results.", "values": {"host_band_gap_eV": 0.91, "stable_charges": [0], "transition_levels": []}, "structure": {"cell": {"a": 5.984, "c": 11.958}, "sites": [["In", "8d", 0.2606, 0.25, 0.125], ["As", "4a", 0, 0, 0], ["P", "4b", 0, 0, 0.5]], "relaxed_in": "r²SCAN+rVV10", "starting_structure": "a calculated one from the Alexandria database"}, "ground_state": {"method": "r²SCAN+rVV10", "program": "our DFT code", "energy_above_hull_meV_per_atom": 2, "magnetic_order": "none"}, "notes_on_the_results": {"notes": ["The defect is neutral at every Fermi level, with no level found in the gap. No positive state was found to be stable in the gap. No negative state was found to be stable in the gap.", "Counting from the valence-band top, the study from r²SCAN+rVV10's energies, in the same gap, has no level in the gap.", "At a charge of 0, it has 2 P at 2.67 Å and 2 As at 2.74 Å, where In had 2 P at 2.55 Å and 2 As at 2.63 Å.", "The remaining notes are on the crystal's structure and ground state.", "At its size, the gap in r²SCAN+rVV10 is typically 20 to 40% too narrow, by our tests, and can be under half the real one."]}, "run_times": {"this_property": ["Our DFT code, r²SCAN single point, 2 runs (8 atoms): 8 s (75 k-points) and 11 s (200 k-points) on 4 vCPUs (AMD EPYC).", "Our DFT code, r²SCAN single point with band energies, 3 runs (8 atoms): from 8 s (147 k-points, bands at 3 k-points) to 22 s (147 k-points, bands at 70 k-points) on 4 vCPUs (AMD EPYC), summing to 42 s.", "Our DFT code, HSE06 single point (8 atoms, 75 k-points): 27 s on 16 vCPUs (AMD EPYC).", "Our DFT code, r²SCAN DFPT Γ-point phonons, permittivity and Born charges with their ground state (8 atoms, 200 k-points, further k-points of its own for the field's response): 44 s on 16 vCPUs (AMD EPYC).", "pydefect, finite-size charge corrections, 14 runs: 2 to 4 s each on 4 vCPUs, summing to 33 s.", "Its runs, timed or not, include those on the perfect crystal, and the semilocal search for the defect's structures."]}}